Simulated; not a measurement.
{"material": "amorphous Si₀.₈Nb₀.₂O₂.₁ on Si", "family": "amorphous insulators on silicon, germanium and other cubic channels", "design": {"channel": "Si", "host": "Si", "guest": "Nb", "share": 0.2, "nitrogen": 0}, "what": "one cell of amorphous Si₀.₈Nb₀.₂O₂.₁", "formula": "Nb8O84Si32", "method": "Quenched from the melt with the learned potential PET-MAD, which also gave the vibrations, and relaxed with its cell in r²SCAN (our DFT code). The gap with vibrations is from one snapshot, so its difference from the gap at rest is noisy. A gap is at Γ. It passes over one filled level for every 20 anions, and up to as many empty ones that are spread over fewer than ten atoms. The optical permittivity is from r²SCAN in VASP.", "check_against_measurements": {"summary": "This method failed its check, against internal photoemission from one group on 12 channels and photoemission from seven groups on silicon. Between channels, a change in the insulator's conduction edge over the channel's valence edge was 0.68 eV off (root mean square), where 0.5 was allowed and predicting no change gives 0.70. A change of insulator was 0.69 eV off for electrons, against 0.64, and 0.87 for holes, against 0.92. Without silica, both were about twice as far off as predicting no change. Against internal photoemission, the conduction edges of insulators other than silica lay 0.5 eV too low on silicon, on average, and 0.5 eV too high on germanium. Barriers for holes were 0.7 eV too high on average, and Al₂O₃'s and HfO₂'s on silicon 0.9 to 2.3 eV too high. Nine of the alloy channels weren't compared, SiGe among them. The channel's gap, which the barrier for electrons subtracts, is unchecked, as are the density, the permittivity and the bonds.", "properties": {}}, "caveats": ["By our own rule, a cell is partly crystallised if its cations' strongest Bragg peak is over half a perfect crystal's. Glassy ones have 0.15 to 0.4 of it, and some lie between.", "The hybrid's gaps of these glasses can miss those of real films by about 2 eV either way. Silica's is 9.9 eV against a measured 8.9 (Afanas'ev and Stesmans, 2000)."], "quench_ps": 13.8, "partly_crystallised": false, "density_g_cm3": 2.647, "optical_permittivity_zz": 2.505, "gap_ev": {"r2scan": 4.402, "hse06": 5.548, "dielectric_dependent_pbe0": 7.799, "dielectric_dependent_pbe0_with_vibrations": 7.427}, "cations": {"Nb": {"anions_around": 5.0, "median_bond_angstrom": 1.93}, "Si": {"anions_around": 4.0, "median_bond_angstrom": 1.621}}, "largest_force_left_ev_angstrom": 0.046, "structure_from_learned_potential": {"lattice_angstrom": [[12.318, 0.0, 0.0], [0.0, 12.318, 0.0], [0.0, 0.0, 12.318]], "sites_fractional": [["O", 0.8764, 0.8878, 0.9954], ["O", 0.3795, 0.9715, 0.4144], ["O", 0.2045, 0.0745, 0.5627], ["O", 0.1323, 0.5714, 0.0503], ["O", 0.9646, 0.5101, 0.6916], ["O", 0.7343, 0.1343, 0.3127], ["O", 0.3936, 0.822, 0.8438], ["Si", 0.3243, 0.3689, 0.6449], ["O", 0.5681, 0.4959, 0.2797], ["O", 0.573, 0.1097, 0.4273], ["O", 0.6871, 0.4695, 0.9533], ["O", 0.6884, 0.7133, 0.4883], ["O", 0.6278, 0.1762, 0.8417], ["O", 0.6168, 0.6107, 0.0989], ["Si", 0.2316, 0.3724, 0.874], ["O", 0.092, 0.9231, 0.9685], ["Si", 0.7324, 0.6847, 0.8091], ["Si", 0.2807, 0.7639, 0.8071], ["O", 0.0652, 0.8454, 0.5517], ["O", 0.1935, 0.8616, 0.7809], ["O", 0.0499, 0.0518, 0.1439], ["Si", 0.2769, 0.1677, 0.5058], ["Si", 0.3567, 0.9489, 0.2866], ["Si", 0.9278, 0.543, 0.898], ["Si", 0.6414, 0.2071, 0.3718], ["O", 0.0853, 0.7647, 0.3633], ["Si", 0.5638, 0.6147, 0.2189], ["O", 0.9903, 0.4034, 0.3577], ["O", 0.7028, 0.9874, 0.9091], ["Nb", 0.9965, 0.9192, 0.092], ["Si", 0.1543, 0.5997, 0.9243], ["Si", 0.1023, 0.713, 0.2452], ["O", 0.8119, 0.0946, 0.1171], ["O", 0.6388, 0.9439, 0.1572], ["O", 0.7766, 0.8093, 0.8199], ["O", 0.0719, 0.2523, 0.2727], ["Nb", 0.7591, 0.9956, 0.2385], ["O", 0.6486, 0.5056, 0.5355], ["O", 0.4459, 0.384, 0.1385], ["O", 0.3345, 0.3487, 0.9533], ["Si", 0.5132, 0.0861, 0.5388], ["O", 0.3597, 0.6481, 0.4047], ["Nb", 0.3405, 0.6475, 0.5629], ["O", 0.8862, 0.9217, 0.2131], ["O", 0.9181, 0.5638, 0.0303], ["O", 0.2266, 0.1921, 0.3853], ["Nb", 0.1424, 0.3451, 0.4035], ["O", 0.2565, 0.3354, 0.7509], ["O", 0.6914, 0.6565, 0.6882], ["O", 0.4997, 0.6456, 0.584], ["Si", 0.3433, 0.6917, 0.2822], ["Si", 0.5996, 0.0663, 0.9102], ["O", 0.8268, 0.6005, 0.8403], ["Si", 0.6665, 0.3533, 0.0111], ["Nb", 0.9693, 0.4984, 0.5539], ["O", 0.5857, 0.1481, 0.6315], ["O", 0.355, 0.8088, 0.5543], ["O", 0.5262, 0.8241, 0.4166], ["O", 0.1847, 0.6633, 0.5304], ["Si", 0.9785, 0.3429, 0.2411], ["O", 0.8405, 0.4164, 0.5268], ["O", 0.4783, 0.5173, 0.967], ["Si", 0.5523, 0.3809, 0.2181], ["Si", 0.9815, 0.0845, 0.7696], ["O", 0.0957, 0.4128, 0.5359], ["O", 0.2452, 0.179, 0.1347], ["O", 0.7195, 0.8911, 0.3537], ["O", 0.5603, 0.0919, 0.0344], ["Si", 0.0797, 0.728, 0.4896], ["Nb", 0.0706, 0.9991, 0.5378], ["O", 0.2264, 0.434, 0.3416], ["O", 0.3028, 0.6784, 0.7134], ["O", 0.5571, 0.2759, 0.2965], ["O", 0.1245, 0.3088, 0.9125], ["O", 0.2189, 0.5011, 0.8689], ["Si", 0.8127, 0.919, 0.8844], ["O", 0.0228, 0.4181, 0.1447], ["O", 0.4574, 0.9086, 0.0295], ["Nb", 0.5804, 0.2613, 0.725], ["O", 0.5461, 0.3198, 0.9617], ["Si", 0.407, 0.934, 0.9091], ["O", 0.9371, 0.4099, 0.8881], ["O", 0.1051, 0.0534, 0.8051], ["Si", 0.6291, 0.632, 0.5748], ["O", 0.2289, 0.7055, 0.9138], ["O", 0.8695, 0.2852, 0.1964], ["O", 0.2237, 0.6662, 0.235], ["O", 0.2889, 0.9943, 0.9147], ["O", 0.761, 0.2658, 0.9981], ["Si", 0.0192, 0.5444, 0.1119], ["O", 0.6296, 0.6649, 0.8913], ["O", 0.6568, 0.3698, 0.14], ["Si", 0.9942, 0.2921, 0.9033], ["O", 0.6813, 0.2952, 0.4623], ["O", 0.6344, 0.7033, 0.2835], ["Si", 0.7149, 0.3942, 0.5425], ["O", 0.0758, 0.8079, 0.1559], ["O", 0.0374, 0.6102, 0.8658], ["O", 0.4486, 0.3246, 0.6842], ["O", 0.2654, 0.2945, 0.5483], ["O", 0.0142, 0.6183, 0.2202], ["O", 0.9768, 0.0709, 0.6375], ["O", 0.4365, 0.6413, 0.205], ["O", 0.4001, 0.1486, 0.5388], ["Si", 0.4437, 0.3946, 0.0064], ["Si", 0.5232, 0.9892, 0.1108], ["O", 0.5069, 0.9624, 0.5769], ["Si", 0.6471, 0.785, 0.3858], ["Si", 0.8494, 0.2146, 0.0844], ["O", 0.4953, 0.0127, 0.8491], ["Nb", 0.1615, 0.122, 0.2281], ["O", 0.6887, 0.3473, 0.6686], ["O", 0.2362, 0.9931, 0.2672], ["O", 0.3587, 0.8216, 0.2662], ["O", 0.3339, 0.4891, 0.6001], ["O", 0.4453, 0.0142, 0.213], ["O", 0.8922, 0.9995, 0.8157], ["Si", 0.44, 0.883, 0.4941], ["Si", 0.1695, 0.9579, 0.8686], ["O", 0.9772, 0.6459, 0.5033], ["O", 0.962, 0.2103, 0.8033], ["Si", 0.6012, 0.5697, 0.976], ["O", 0.034, 0.0383, 0.4083], ["O", 0.96, 0.2261, 0.013]]}, "structure_after_r2scan": {"lattice_angstrom": [[12.321, -0.185, -0.175], [-0.185, 12.174, 0.107], [-0.175, 0.107, 12.493]], "sites_fractional": [["O", 0.874, 0.8925, 0.9945], ["O", 0.3861, 0.9757, 0.4059], ["O", 0.2168, 0.0706, 0.5641], ["O", 0.1338, 0.5807, 0.0507], ["O", 0.9693, 0.5052, 0.6913], ["O", 0.7341, 0.1329, 0.3085], ["O", 0.3906, 0.8318, 0.8363], ["Si", 0.3236, 0.368, 0.6485], ["O", 0.5645, 0.4874, 0.278], ["O", 0.5897, 0.1011, 0.4381], ["O", 0.6869, 0.4735, 0.9703], ["O", 0.6878, 0.7148, 0.4944], ["O", 0.6364, 0.1834, 0.8434], ["O", 0.6083, 0.6156, 0.1049], ["Si", 0.2301, 0.3698, 0.8737], ["O", 0.0906, 0.925, 0.9697], ["Si", 0.7298, 0.6803, 0.8112], ["Si", 0.2766, 0.7696, 0.8012], ["O", 0.0724, 0.8439, 0.5515], ["O", 0.1863, 0.8659, 0.7819], ["O", 0.0525, 0.0576, 0.1424], ["Si", 0.2838, 0.1683, 0.5036], ["Si", 0.3628, 0.9506, 0.2801], ["Si", 0.9274, 0.5402, 0.8972], ["Si", 0.6454, 0.2018, 0.3718], ["O", 0.0796, 0.7654, 0.3625], ["Si", 0.556, 0.6102, 0.2228], ["O", 0.9918, 0.4014, 0.3546], ["O", 0.7011, 0.9866, 0.9029], ["Nb", 0.9961, 0.9244, 0.0913], ["Si", 0.1558, 0.6005, 0.9249], ["Si", 0.0985, 0.7166, 0.2465], ["O", 0.8117, 0.092, 0.1161], ["O", 0.6397, 0.9373, 0.1564], ["O", 0.7751, 0.807, 0.8203], ["O", 0.0744, 0.2513, 0.2742], ["Nb", 0.7614, 0.9923, 0.2372], ["O", 0.6407, 0.5054, 0.5333], ["O", 0.4441, 0.3722, 0.137], ["O", 0.3339, 0.3397, 0.9503], ["Si", 0.5174, 0.0885, 0.5406], ["O", 0.3583, 0.6469, 0.4061], ["Nb", 0.3368, 0.6487, 0.5612], ["O", 0.8872, 0.9206, 0.211], ["O", 0.9201, 0.5595, 0.027], ["O", 0.2297, 0.1929, 0.3858], ["Nb", 0.1412, 0.3431, 0.4078], ["O", 0.2527, 0.3399, 0.7514], ["O", 0.6843, 0.6502, 0.6929], ["O", 0.4965, 0.6481, 0.5845], ["Si", 0.3417, 0.6904, 0.2844], ["Si", 0.604, 0.0706, 0.9096], ["O", 0.8252, 0.5961, 0.839], ["Si", 0.6649, 0.3516, 0.0198], ["Nb", 0.9732, 0.4978, 0.5556], ["O", 0.5835, 0.1493, 0.6392], ["O", 0.3492, 0.8103, 0.543], ["O", 0.53, 0.8296, 0.4228], ["O", 0.1803, 0.6562, 0.5239], ["Si", 0.9837, 0.3425, 0.2395], ["O", 0.8372, 0.4268, 0.5233], ["O", 0.4771, 0.513, 0.9698], ["Si", 0.5495, 0.3702, 0.2195], ["Si", 0.9804, 0.0844, 0.7657], ["O", 0.0923, 0.4048, 0.5374], ["O", 0.2495, 0.1929, 0.1411], ["O", 0.7235, 0.8876, 0.3528], ["O", 0.5713, 0.0922, 0.0332], ["Si", 0.078, 0.7277, 0.4875], ["Nb", 0.0768, 0.9993, 0.5427], ["O", 0.2263, 0.4372, 0.3514], ["O", 0.2959, 0.6873, 0.7068], ["O", 0.5527, 0.2637, 0.2987], ["O", 0.1217, 0.3044, 0.909], ["O", 0.219, 0.4996, 0.878], ["Si", 0.8103, 0.9193, 0.8822], ["O", 0.0319, 0.4189, 0.145], ["O", 0.4576, 0.9102, 0.0247], ["Nb", 0.5825, 0.2654, 0.7268], ["O", 0.5455, 0.3162, 0.9654], ["Si", 0.4052, 0.9406, 0.9064], ["O", 0.9344, 0.4068, 0.8857], ["O", 0.1032, 0.0579, 0.8076], ["Si", 0.6248, 0.6309, 0.5769], ["O", 0.2325, 0.7071, 0.9082], ["O", 0.8747, 0.2841, 0.191], ["O", 0.2185, 0.6701, 0.2404], ["O", 0.2879, 0.9981, 0.9146], ["O", 0.7598, 0.2691, 0.0017], ["Si", 0.0224, 0.5457, 0.1098], ["O", 0.6311, 0.6626, 0.8957], ["O", 0.6551, 0.3593, 0.1472], ["Si", 0.9909, 0.2888, 0.899], ["O", 0.6835, 0.297, 0.4573], ["O", 0.6234, 0.6996, 0.2929], ["Si", 0.7123, 0.3972, 0.538], ["O", 0.0755, 0.8147, 0.1588], ["O", 0.038, 0.6082, 0.8652], ["O", 0.4475, 0.3242, 0.6876], ["O", 0.2663, 0.2905, 0.5533], ["O", 0.0113, 0.6194, 0.215], ["O", 0.9808, 0.0699, 0.6358], ["O", 0.4279, 0.6331, 0.2096], ["O", 0.4112, 0.1589, 0.5216], ["Si", 0.4429, 0.3868, 0.0069], ["Si", 0.5277, 0.9881, 0.1071], ["O", 0.4982, 0.9647, 0.5807], ["Si", 0.6455, 0.7844, 0.3902], ["Si", 0.8506, 0.2137, 0.0819], ["O", 0.4927, 0.025, 0.85], ["Nb", 0.168, 0.127, 0.2295], ["O", 0.6901, 0.3487, 0.6629], ["O", 0.2427, 0.9945, 0.2578], ["O", 0.366, 0.8212, 0.2647], ["O", 0.3315, 0.4899, 0.6027], ["O", 0.4517, 0.0156, 0.2058], ["O", 0.8898, 0.9978, 0.8104], ["Si", 0.4395, 0.8861, 0.4903], ["Si", 0.1663, 0.9602, 0.8705], ["O", 0.9722, 0.648, 0.5055], ["O", 0.9568, 0.2098, 0.7979], ["Si", 0.5992, 0.5706, 0.9844], ["O", 0.041, 0.0404, 0.4143], ["O", 0.9563, 0.2213, 0.007]]}, "run_times": ["r²SCAN and HSE06 on the channel's crystal in our DFT code (8 atoms): 26 s on 16 vCPUs (Intel Xeon).", "melt, quench and vibrations of the glass with PET-MAD, 6 runs (124 atoms): 2,899 to 3,081 s each on 4 vCPUs (AMD EPYC).", "r²SCAN relaxation of the glass in our DFT code, 6 runs (124 atoms): 140 to 520 s each on 16 vCPUs (AMD EPYC, Intel Xeon).", "levels of the glass in our DFT code, once with HSE06 and twice with dielectric-dependent PBE0, 6 runs (124 atoms): 265 to 949 s each on 16 vCPUs (AMD EPYC, Intel Xeon).", "melt and quench of the insulator on the channel with PET-MAD, 10 runs (228 atoms): 912 to 1,240 s each on 16 vCPUs (AMD EPYC).", "r²SCAN relaxation of the stack in our DFT code, 10 runs (228 atoms): 105 to 507 s each on 16 vCPUs (AMD EPYC, Intel Xeon)."]}